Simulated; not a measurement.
{"formula": "K2Na2NpS4", "space_group": "C2/m", "property": "relaxed structure and formation energy", "method": {"name": "r²SCAN+rVV10", "program": "dft", "known_error": "On compounds of Pa to Cm in our tests, with or without rVV10, it missed over 50 measured formation enthalpies by 0.07 to 0.08 eV per atom and 147 volumes by 2.2% on average."}, "notes": ["A learned potential took the relaxation's first steps, and DFT finished it. No distortion of lower symmetry was looked for, except any that an order of spins or orbitals brings, so the crystal may be unstable against one.", "The values with spin–orbit coupling rest on a further run, with no atom moved and the spins started along c. All the others leave it out. With Pa to Cm we haven't tested the coupling's effect on the formation energy against measurement, and it can differ much between functionals and between programs.", "The hull is built from a list of measured and predicted phases of these elements, in the same method. Most of those were relaxed by a learned potential and then loosely by DFT, which in a few left the potential's cell as it was.", "In our tests the cohesive energies of Th to Cm missed by up to 1 eV per atom.", "A label such as S1 counts that element's sites, in the structure's order.", "The formation energy is relative to bcc K, bcc Na, α-Np and orthorhombic S₈.", "Our list of phases has no other structure of this formula, so none was compared.", "A partly filled 5f shell has several states in r²SCAN, and a calculation can end in one that is up to 0.1 eV per atom above the lowest, with another gap and another ranking of the magnetic orders.", "The moments on neptunium are the spins alone, without the orbital moment, which opposes the spin and is usually as large or larger. The real moments on neptunium, and their order, may be quite different, or they may vanish.", "Neptunium has no stable isotope, so this crystal is radioactive.", "With spin–orbit coupling a gap in r²SCAN+rVV10 is usually too narrow, so it needn't be nearer the real one than the gap without.", "r²SCAN+rVV10 can choose the wrong magnetic order, or give one to a crystal that really has none."], "structure": {"cell": {"a": 14.66, "b": 4.217, "c": 10.437, "beta": 127.42}, "sites": [["K", "4i", 0.1769, 0, 0.7948], ["Na", "4i", 0.3518, 0, 0.6184], ["Np", "2a", 0, 0, 0], ["S", "4i", 0.2096, 0, 0.2855], ["S", "4i", 0.4333, 0, 0.101]], "relaxed_in": "r²SCAN+rVV10", "before_relaxation": {"source": "a calculated one from the Alexandria database", "space_group": "C2/m", "cell": {"a": 14.859, "b": 4.242, "c": 10.488, "beta": 127.16}, "sites": [["K", "4i", 0.1797, 0, 0.7984], ["Na", "4i", 0.3517, 0, 0.6189], ["Np", "2a", 0, 0, 0], ["S", "4i", 0.2078, 0, 0.2826], ["S", "4i", 0.4357, 0, 0.1004]]}}, "values": {"formation_energy_eV_per_atom": -1.548, "energy_above_hull_meV_per_atom": 60, "cohesive_energy_eV_per_atom": 3.92, "band_gap_eV": 1.41, "gap_is_direct": false, "least_direct_gap_eV": 1.49, "density_g_per_cm3": 3.17, "volume_Å3_per_atom": 28.47, "magnetic_order": "antiferromagnetic", "kind_of_order_is_decided_in_this_method": true, "net_moment_μB_per_formula_unit": 0.0, "formation_energy_with_spin_orbit_eV_per_atom": -1.544, "band_gap_with_spin_orbit_eV": 1.22, "dimensions_of_bonding": 3, "is_polar": false, "nearest_neighbours_Å": {"Np–S": 2.68, "Na–S": 2.7, "K–S": 3.1}, "neighbours": {"K": "5 S (2 at 3.10, 1 at 3.12 and 2 at 3.22 Å)", "Na": "4 S (1 at 2.70, 2 at 2.71 and 1 at 2.76 Å) [NaS₄, with angles of 92, 102, 107 and 149°]", "Np": "6 S (2 at 2.68 and 4 at 2.79 Å) [NpS₆ octahedron, angles 82 to 98°]", "S1": "1 Np at 2.68 Å, 3 Na (2 at 2.71 and 1 at 2.76 Å) and 2 K at 3.10 Å", "S2": "1 Na at 2.70 Å, 2 Np at 2.79 Å and 3 K (1 at 3.12 and 2 at 3.22 Å)"}, "shortest_distances_of_other_pairs_Å": {"Na–Na": 3.24, "Na–Np": 3.81, "K–Na": 3.96}, "lowest_mixture_of_other_formulas": [{"formula": "K3NaNp2S6", "space_group": "C2/m", "share_of_atoms": 0.667, "formation_energy_eV_per_atom": -1.767, "structure_is_from": "Alexandria"}, {"formula": "Na2S", "space_group": "Fm-3m", "share_of_atoms": 0.167, "formation_energy_eV_per_atom": -1.271, "structure_is_from": "the Materials Project"}, {"formula": "KNaS", "space_group": "Pnma", "share_of_atoms": 0.167, "formation_energy_eV_per_atom": -1.309, "structure_is_from": "the Materials Project"}], "energy_above_that_mixture_meV_per_atom": 60}, "notes_on_the_results": {"notes": ["Through its 4 S, Na shares edges with 2 Na and 2 Np, and corners with 2 Na (Na–S–Na 102°) and 1 Np. Through its 6 S, Np shares edges with 4 Na and 2 Np, and corners with 2 Na. That count leaves out K.", "Its gap is called direct or indirect in the zone of the magnetic cell, which is twice as large as the crystal's primitive cell and folds its bands. r²SCAN puts the filled 5f levels of neptunium too high and the empty ones too low, so the real gap may be much wider than r²SCAN's."]}, "run_times": {"relaxation_and_ground_state": ["The learned potential PET-OMat, first guess at the structure, which DFT may not use (9 atoms): 9 s on 4 vCPUs (AMD EPYC).", "r²SCAN+rVV10 single point, 5 runs (9 atoms): from 17 s (40 k-points, light settings) to 98 s (40 k-points, spin-polarised) on 4 vCPUs (Intel Xeon), summing to 4.7 min.", "r²SCAN+rVV10 single point, 6 runs (spin-polarised): from 17 s (18 atoms, 24 k-points, light settings) to 5.5 min (18 atoms, 96 k-points) on 16 vCPUs, summing to 9.1 min.", "r²SCAN+rVV10 relaxation, 2 runs (spin-polarised): 1.7 min (9 atoms, 40 k-points, 6 steps) and 4.9 min (18 atoms, 18 k-points, 7 steps) on 16 vCPUs (Intel Xeon).", "r²SCAN+rVV10 single point with band energies, 4 runs (18 atoms, spin-polarised): from 2.1 min (18 k-points, bands at 12 k-points) to 7.6 min (96 k-points, bands at 81 k-points) on 16 vCPUs (Intel Xeon), summing to 21 min.", "r²SCAN+rVV10+SOC single point with band energies, 2 runs (18 atoms, 18 k-points): 4.0 min (bands at 12 k-points) and 36 min (with a search for the band edges over many further k-points) on 16 vCPUs (Intel Xeon).", "Together these used 21 vCPU-hours."]}}